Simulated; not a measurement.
{"material": "amorphous Hf₆₄Zr₃₆ oxide", "nominal_atomic_percent": {"Hf": 21.33, "O": 66.67, "Zr": 12.0}, "how_its_cells_were_made": "The learned potential PET-MAD-S 1.6 cooled 6 melts of about 100 atoms (starting temperature 4300 to 4500 K) at 95 to 290 K/ps, with its pressure corrected to DFT's, to 45% of their starting temperature, and then to 300 K in a few ps. VASP, in r²SCAN+rVV10 without spin, then relaxed each glass's atoms and volume at 0 K. Springs kept the hot anions from pairing. So fast a quench leaves more disorder than a real glass has, and the composition may really crystallise or unmix.", "cell": "Number 1 of 6. One cell's values scatter about the glass's.", "atoms_in_the_cell": {"Hf": 21, "O": 66, "Zr": 12}, "structure": {"method": "A learned potential's quench, last relaxed in r²SCAN+rVV10 by our DFT code.", "cubic_cell_side_angstrom": 10.694, "positions_angstrom": {"Hf": [[7.91, 7.54, 3.77], [2.69, 1.54, 9.27], [4.12, 2.17, 4.42], [9.0, 2.06, 6.98], [0.09, 10.27, 9.31], [3.36, 6.8, 6.47], [2.04, 7.42, 1.07], [2.82, 0.01, 2.16], [8.19, 0.72, 4.14], [6.05, 2.62, 9.42], [5.35, 9.25, 4.47], [9.02, 4.97, 9.16], [6.17, 0.78, 1.89], [8.69, 9.3, 7.05], [7.94, 8.36, 10.69], [9.48, 5.79, 1.61], [6.07, 7.45, 7.95], [0.65, 2.94, 0.98], [3.44, 4.87, 9.18], [9.05, 4.5, 4.46], [4.42, 3.59, 1.35]], "O": [[4.77, 9.27, 8.17], [3.35, 5.45, 5.04], [2.23, 8.21, 7.49], [5.12, 4.08, 8.18], [1.5, 9.1, 2.42], [9.2, 8.3, 5.37], [1.15, 9.81, 5.6], [5.71, 7.39, 3.54], [7.58, 7.05, 1.71], [2.15, 5.57, 7.54], [5.48, 3.6, 5.23], [7.28, 9.51, 3.83], [6.14, 2.44, 0.83], [7.53, 3.83, 9.65], [5.42, 6.3, 6.23], [0.85, 3.37, 3.0], [9.19, 2.37, 4.7], [10.43, 5.74, 7.9], [4.59, 5.29, 0.11], [3.78, 8.54, 5.48], [1.07, 8.62, 10.31], [2.37, 3.67, 0.75], [10.14, 4.37, 0.2], [7.44, 5.99, 8.03], [3.43, 0.19, 0.12], [5.77, 4.94, 2.25], [6.51, 9.74, 0.77], [4.26, 6.62, 8.38], [7.32, 5.63, 4.67], [6.83, 2.19, 7.49], [0.76, 1.4, 10.2], [9.35, 0.34, 8.11], [2.12, 3.31, 8.53], [3.67, 3.88, 3.27], [7.9, 0.34, 6.14], [9.57, 6.33, 3.67], [9.16, 6.71, 10.38], [9.56, 8.54, 2.6], [3.36, 6.36, 2.38], [0.27, 2.01, 6.43], [4.75, 0.28, 5.55], [2.47, 2.81, 5.38], [0.77, 6.12, 2.01], [9.35, 9.84, 0.07], [10.29, 8.65, 8.1], [4.13, 2.83, 10.06], [8.33, 0.71, 2.09], [3.95, 1.06, 7.73], [9.93, 3.27, 8.36], [6.57, 8.89, 6.4], [4.18, 1.69, 2.28], [3.88, 8.27, 0.75], [6.03, 7.6, 10.17], [2.56, 0.73, 4.04], [1.76, 10.68, 8.28], [0.33, 4.53, 5.18], [8.84, 4.17, 2.51], [0.96, 1.03, 1.97], [6.34, 1.45, 3.76], [1.47, 6.99, 4.74], [10.17, 0.06, 3.95], [7.64, 8.75, 8.69], [4.67, 10.0, 2.77], [5.99, 0.55, 9.37], [2.04, 6.21, 10.13], [8.44, 4.0, 6.44]], "Zr": [[0.78, 4.01, 7.13], [10.1, 10.34, 1.91], [2.8, 10.04, 6.64], [5.17, 5.36, 4.14], [1.87, 5.2, 3.65], [0.33, 8.49, 4.33], [5.29, 6.75, 1.33], [4.89, 9.55, 10.17], [5.87, 0.26, 7.32], [0.97, 7.19, 8.65], [0.84, 1.88, 4.47], [6.51, 4.48, 6.8]]}}, "density": {"method": "The volume that VASP's r²SCAN+rVV10 gave after the learned potential's quench.", "known_error": "It was 4% from the measured density (root mean square) in 45 oxide glasses and dense films.", "g_per_cm3": 8.01}, "thermal_conductivity": {"method": "Calculated by the harmonic theory of Allen and Feldman, in r²SCAN+rVV10 without spin, by our plane-wave PAW DFT code. That relaxed the cell's atoms again at its volume, to 0.003 eV/Å, and found its force constants by perturbation theory, at 500 eV and Γ. They were interpolated to 4×4×4 wavevectors, with the long-ranged forces of the Born charges. A mode's diffusivity sums its couplings to the others by the heat flux, and we gave that sum's delta function a Gaussian's standard deviation of 1.1 meV, which is four spacings of the lower half of the modes. The modes have Bose–Einstein statistics, and the structure is frozen at every temperature. Anharmonicity, the long free paths of sound waves, any electrons' heat and a film's interfaces are left out.", "known_error": "It usually reads low, and it failed its check on films. For about 55 bulk oxide glasses at room temperature, it gave a median 0.8 of the measured value, and 0.65 to 1.1 for eight in ten. About a quarter of those were measured as diffusivities, which we multiplied by our own heat capacities. For 19 oxide and nitride films the median was 0.8 too, but that range was 0.5 to 1.6, and it predicted the changes between one laboratory's films no better than assuming none. In–Zn and In–Ga–Zn oxides read 0.45 to 0.75, and no oxide of Hf or Zr could be checked. Other temperatures are nearly unchecked, and the cold values can be much lower still, as Si₃N₄'s was at 100 K.", "cautions": ["Some of these results are doubtful; see the notes after them."], "at_300_k_w_per_m_k": 0.885, "along_x_y_and_z_at_300_k_w_per_m_k": [0.864, 0.894, 0.896], "by_temperature_w_per_m_k": {"100 K": 0.42, "150 K": 0.593, "200 K": 0.723, "250 K": 0.818, "300 K": 0.885, "400 K": 0.968, "500 K": 1.01, "600 K": 1.04}, "notes_on_the_results": {"cautions": ["In this cell, some interpolated modes away from Γ are imaginary, and are left out."]}}, "dielectric_response": {"method": "Perturbation theory in r²SCAN+rVV10 by our DFT code, on a shifted 2×2×2 mesh, with the ions' part from the harmonic modes at Γ. One soft mode can dominate that part in a cell.", "known_error": "These weren't themselves checked against measurements. In 356 oxide cells both constants were a median 2% above those of a method in VASP, whose static constant erred by about 25% against measured oxides. That one was 1.6 to 1.8 times too high for five of nine films with much La or Zr, and only 0.4 to 0.6 of the four highest measured constants, those of Nb₂O₅, SrTa₂O₆, LaLuO₃ and a bismuth borate.", "electronic_dielectric_constant": 4.52, "static_dielectric_constant": 21.1, "mean_born_charges_e": {"Hf": 5.08, "O": -2.54, "Zr": 5.07}}, "notes_on_the_results": {"remarks": ["2 of the 6 melts showed Bragg peaks at first, and ended amorphous only when cooled again, faster."]}, "run_times": ["r²SCAN+rVV10 relaxation, perturbation theory with a field and Allen–Feldman sums in our DFT code (99 atoms): 833 s on 16 vCPUs (AMD EPYC)."]}